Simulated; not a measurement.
{"formula": "IrSb", "space_group": "P6_3/mmc", "property": "optical response and colour of a metal", "method": {"name": "r²SCAN", "program": "dft", "known_error": "In our tests on 21 metals, its reflectance near 633 nm missed the measured one by 4 percentage points in the median, but by 19 to 28 in copper, TiN and AuAl₂, and in an earlier test by 38 in VN."}, "notes": ["The spectrum is that of independent particles, without local fields or spin–orbit coupling. The free electrons' damping isn't calculated, but taken as 0.1 eV. The transitions between bands are smeared by 0.1 eV, and their lifetimes, which would smooth peaks and dips, are left out.", "A reflectance is a flat surface's at normal incidence, and the colour is that of its mirror reflection in daylight. They and ε are means over polarisations. The film is free-standing and has that mean ε, and the sunlight is AM1.5G. The sphere is far smaller than the wavelength, and a value for a range is a mean over photon energy.", "The lowest plasmon is taken as the first energy at which ε₁ rises through zero with an ε₂ under 2, or under 5 if that zero is sharp. The strongest peak of energy loss can lie far higher. Over 8 eV ε₁ often grazes zero, so the plasmon can be many eV wide, and another zero could have counted. Its energy hasn't been tested against measurement."], "values": {"unscreened_plasma_energy_of_free_electrons_eV": 6.73, "least_unscreened_plasma_energy_over_polarisations_eV": 6.49, "polarisation_of_plasmon_and_onset": "none, as they are those of the mean ε", "lowest_plasmon_eV": 21.66, "interband_onset_eV": null, "reflectance_percent": {"450 nm": 44, "550 nm": 50, "633 nm": 54, "650 nm": 56}, "permittivity_at_633_nm": {"ε1": -6.3, "ε2": 13}, "interband_ε2": {"0.5 eV": 13, "0.75 eV": 15, "1 eV": 20, "1.25 eV": 18, "1.5 eV": 18, "2 eV": 12, "3 eV": 8.0, "5 eV": 15}, "plasmonic_quality_−ε1/ε2_at_633_nm": 0.47, "colour_CIELAB": {"L*": 76, "a*": 1, "b*": 6, "C*": 6}, "sunlight_absorbed_by_an_opaque_piece_percent": 38, "daylight_through_a_10_nm_film_percent": 36, "width_of_hyperbolic_range_eV": 0.0, "absorption_of_a_small_sphere_in_water_um2_per_um3": {"400 to 700 nm": 22, "700 to 1350 nm": 6.6}, "mean_interband_ε2_from_800_to_2500_nm": 17}, "structure": {"cell": {"a": 4.029, "c": 5.561}, "sites": [["Ir", "2a", 0, 0, 0], ["Sb", "2c", "1/3", "2/3", 0.25]], "relaxed_in": "r²SCAN", "starting_structure": "a calculated one from the Materials Project"}, "ground_state": {"method": "r²SCAN", "program": "dft", "energy_above_hull_meV_per_atom": 95, "magnetic_order": "none"}, "notes_on_the_results": {"notes": ["The free electrons' plasma energy is 6.73 eV (6.8 across c and 6.5 along c). The mean ε₁ first rises through zero at 2.92 eV, but with an ε₂ of 8.4 that is too damped to count as a plasmon. The lowest zero that is sharp, or has little loss, is the plasmon at 21.66 eV.", "Up to 8 eV, the mean ε₂ of the transitions between bands has local peaks of 21 at 1.1 eV and 15 at 5.0 eV. It is already over 1 at 0.3 eV, the lowest energy that is looked at, so no onset is given. A clear window, in which it stays under 1 just above the plasmon, is looked for only where the plasmon lies under 5 eV.", "At 633 nm, by axis, ε is −9.3 + 17i across c and −0.29 + 5.7i along c. Depending on the polarisation, it reflects 64% across c and 34% along c, a contrast of 30 points.", "Between 0.5 and 5 eV, a small sphere of it in water absorbs with its most prominent peak at 3.26 eV, where its cross-section for each volume is 31 μm² per μm³ and ε is 0.50 + 8.0i for the polarisation that absorbs most. The sphere's plasmon needs ε₁ near −3.5 and a small ε₂.", "From 1.98 eV to 3.11 eV, ε₁ is negative for one polarisation and positive for another, and that is the widest of several such stretches. But to count as hyperbolic it has to be larger in size than ε₂ in both, and no such range is 0.05 eV wide. Within that stretch it comes nearest at 2.28 eV, where ε is −6.6 + 13i across c and 3.9 + 7.3i along c."]}, "run_times": {"this_property": ["r²SCAN single point with independent-particle optics (4 atoms, 968 k-points, 34 empty bands): 2.9 min on 4 vCPUs (AMD EPYC)."]}}